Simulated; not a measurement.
{"material": "Er₅Ga₃ on AlGaN₂(0001)", "family": "contacts to nitride semiconductors", "design": {"semiconductor": "AlGaN2", "face": "(0001)", "contact": "Er5Ga3"}, "name": "Er₅Ga₃ on AlGaN₂(0001)", "semiconductor": "AlGaN2", "semiconductor_face": "(0001)", "contact": "Er5Ga3", "contact_structure": "relaxed from COD 1525047", "contact_space_group": "P6_3/mcm", "spin": "none, so any magnetic order is left out", "terminating_element": null, "segregated_element": null, "method": "Periodic cells of alternating semiconductor and contact, each with two interfaces and its own orientation of the contact, which takes the strain. The learned potential PET-MAD chose each cell's endings and arrangement. Our DFT code then relaxed all but the semiconductor's middle in r²SCAN (PAW, 480 eV). That build's own runs of the bulk crystals set its energies and levels against tables of the crystals' lattices, energies of formation and HSE06 band edges. A barrier joins r²SCAN's Fermi level to the bulk's HSE06 band edges through the electrostatic potential in that middle, with spin–orbit coupling in the valence edge. It is the named face's, and the interface energy is the mean of that face's and the opposite one's. The interface energy is against the bulk semiconductor and the strained contact, whose strain energy is the learned potential's, at the chemical potentials given, which are in the middle of any range that is left free, and against the pure element for any added atoms. That with no reservoir has each cell at the potentials that favour it least, of those that the two crystals allow with the difference between the two mixed elements held as given. A relaxation has settled once its forces are under 0.12 eV/Å and the next step promises under 0.03 eV, or once they are under 0.35 eV/Å and two steps have gained under 0.03 eV.", "check_against_measurements": {"summary": "This method failed its comparison with measurements on such contacts. Against published electron barriers of 13 contacts on GaN and AlN, it was 1.16 eV off (root mean square), though studies of n-type and p-type layers differ by more than that among themselves. Within one study, the difference between two contacts was 1.00 eV off, which is worse than the 0.42 eV of predicting none. AlGaN₂, BN, most compounds and interface energies are unchecked. That comparison came before the search was made to favour stoichiometric faces, and a rerun of most of its cases was still worse than predicting none. The calculated gaps of GaN and AlN are 3.15 and 5.61 eV, against a measured 3.43 (Liu et al., MRS Proceedings) and 6.02 (Physical Review B 82, 075208, 2010). So these values are this method's, and aren't known to be a real contact's.", "properties": {}}, "notes": ["across this face the ordered alloy is a stack of pure planes, and each face is tried with only three of its four endings, so which parent compound's layer the contact meets, and a surplus of up to a plane, needn't be a preference", "on this polar face the barrier is rough, as the potential's slope in the semiconductor's middle is followed in a straight line to the face", "the 4f electrons of Er are held in the core, as for a trivalent atom", "every interface is clean and at 0 K; the search lets the outer 3 to 4 Å of each crystal mix, which for a reactive metal can take up most or all of the contact, as that may be only 11 Å thick", "the search is short and can miss the lowest arrangement, and the barriers have no image lowering or band bending", "the k-mesh is shifted to leave out the zone's centre, so states at a band's very edge aren't sampled; a negative barrier means that the Fermi level lies in the band, and its size is rough", "VASP supplied the band edges' small steps from the k-mesh to the true extrema, and the spin–orbit shift", "the learned potential was given Y in place of Er", "the two mixed elements' chemical potentials differ as the energies of formation of AlN and GaN do, or as nearly as the contact allows", "in choosing the cells, any more or less N than a stoichiometric face has was priced at whichever end of the semiconductor's range of chemical potentials favours it least", "AlGaN₂ is an ordered crystal, which stands for the alloy with equal parts", "the search could add or remove outer atoms, so the element that meets the contact needn't be the one that usually ends this face"], "caution": "Some of these results are doubtful; see the notes after them.", "electron_barrier_eV": 2.09, "hole_barrier_eV": 2.09, "hse06_band_gap_eV": 4.18, "interface_energy_J_per_m2": -0.46, "interface_energy_with_no_reservoir_J_per_m2": 0.0, "values_are": "means over the cells", "cells_without_a_result": 0, "barrier_standard_error_eV": 0.27, "barrier_standard_error_is": "from the 0.27 eV by which such a contact's cells usually scatter", "chemical_potentials_against_the_elements_eV": {"Al": -2.6, "Ga": -0.65, "N": -0.65, "Er": -0.52}, "cells": [{"contact_face": "(0001)", "contact_strains_percent": [-1.9, -1.9], "area_angstrom2": 60.0, "formula": "Al28Er24Ga47N66", "electron_barrier_eV": 2.09, "hole_barrier_eV": 2.09, "interface_energy_J_per_m2": -0.46, "rough_electron_barrier_at_the_opposite_face_eV": 1.35, "k_mesh": [4, 4, 1], "largest_force_eV_per_angstrom": 0.097, "relaxation_settled": true, "thickest_mixed_layer_angstrom": 1.6, "contact_atoms": 38, "contact_atoms_over_3.6_angstrom_from_the_semiconductors": 22, "structure_from_the_learned_potential": {"lattice_angstrom": [[-1.573, 8.172, 0.0], [-6.291, -5.448, 0.0], [-1.453, -5.336, 39.399]], "species": ["Ga", "Ga", "N", "N", "Er", "Er", "Er", "Er", "N", "N", "N", "N", "N", "N", "N", "Ga", "Ga", "Ga", "Ga", "Ga", "Ga", "Ga", "N", "N", "N", "N", "N", "N", "N", "Al", "Al", "Al", "Al", "Al", "Al", "Al", "N", "N", "N", "N", "N", "N", "N", "Ga", "Ga", "Ga", "Ga", "Ga", "Ga", "Ga", "N", "N", "N", "N", "N", "N", "N", "Al", "Al", "Al", "Al", "Al", "Al", "Al", "N", "N", "N", "N", "N", "N", "N", "Ga", "Ga", "Ga", "Ga", "Ga", "Ga", "Ga", "N", "N", "N", "N", "N", "N", "N", "Al", "Al", "Al", "Al", "Al", "Al", "Al", "N", "N", "N", "N", "N", "N", "N", "Ga", "Ga", "Ga", "Ga", "Ga", "Ga", "Ga", "Al", "Al", "N", "N", "N", "N", "N", "N", "N", "Al", "Al", "Al", "Al", "Al", "Ga", "Ga", "N", "Ga", "N", "N", "N", "N", "N", "Ga", "Ga", "N", "Er", "Er", "Er", "N", "Ga", "Er", "Ga", "Er", "Ga", "Er", "Er", "Er", "Er", "Ga", "Er", "Ga", "Ga", "Er", "Er", "Er", "Er", "Er", "Ga", "Ga", "Ga", "Er", "Er", "Er", "Er", "Ga", "Er", "Ga", "Ga"], "cartesian_positions_angstrom": [[-3.133, 5.956, -14.618], [-4.331, 1.156, -14.419], [-4.911, -2.504, -13.902], [-1.168, 4.114, -13.049], [-6.363, -3.276, -12.432], [-7.452, 0.763, -12.239], [-3.561, -1.31, -12.542], [-3.178, 3.537, -12.282], [-3.105, 5.428, -10.751], [-4.783, -2.689, -10.661], [-7.834, 2.74, -10.657], [-1.592, 2.66, -10.545], [-4.645, 2.765, -10.552], [-3.18, -0.081, -10.564], [-6.319, 0.064, -10.428], [-1.557, -0.9, -9.921], [-4.759, 4.581, -9.905], [-3.158, 1.717, -9.851], [-1.551, 4.483, -9.815], [-6.216, 1.91, -9.83], [-6.299, -3.688, -9.737], [-4.778, -0.893, -9.823], [-1.556, -0.916, -7.949], [-4.722, 4.567, -7.945], [-1.587, 4.527, -7.889], [-3.146, 1.795, -7.894], [-6.288, -3.64, -7.847], [-6.281, 1.843, -7.884], [-4.729, -0.917, -7.885], [-3.14, -0.016, -7.324], [-4.705, 2.739, -7.324], [-3.151, 5.455, -7.327], [-6.295, 0.011, -7.321], [-1.593, 2.716, -7.294], [-1.572, 8.151, -7.294], [-4.709, -2.717, -7.294], [-4.718, -2.728, -5.423], [-6.294, 0.004, -5.438], [-3.143, -0.004, -5.438], [-4.715, 2.732, -5.44], [-0.005, -0.005, -5.422], [-1.575, 2.725, -5.423], [-3.15, 5.45, -5.443], [-6.293, -3.634, -4.75], [-1.575, 4.545, -4.756], [-4.72, -0.906, -4.757], [-6.287, 1.819, -4.757], [-1.577, -0.911, -4.751], [-3.148, 1.814, -4.756], [-4.716, 4.541, -4.751], [-6.291, -3.632, -2.798], [-1.573, 4.54, -2.798], [-4.718, -0.908, -2.798], [-6.291, 1.816, -2.798], [-1.573, -0.908, -2.798], [-3.145, 1.816, -2.798], [-4.718, 4.54, -2.798], [-4.718, -2.724, -2.226], [-6.291, 0.0, -2.226], [-3.145, 0.0, -2.226], [-4.718, 2.724, -2.226], [0.0, 0.0, -2.226], [-1.573, 2.724, -2.226], [-3.145, 5.448, -2.226], [-4.718, -2.724, -0.334], [-6.291, 0.0, -0.334], [-3.145, 0.0, -0.334], [-4.718, 2.724, -0.334], [0.0, 0.0, -0.334], [-1.573, 2.724, -0.334], [-3.145, 5.448, -0.334], [-6.291, -3.632, 0.334], [-1.573, 4.54, 0.334], [-4.718, -0.908, 0.334], [-6.291, 1.816, 0.334], [-1.573, -0.908, 0.334], [-3.145, 1.816, 0.334], [-4.718, 4.54, 0.334], [-6.291, -3.632, 2.3], [-1.573, 4.54, 2.3], [-4.718, -0.908, 2.3], [-6.291, 1.816, 2.3], [-1.573, -0.908, 2.3], [-3.145, 1.816, 2.3], [-4.718, 4.54, 2.3], [-4.718, -2.724, 2.872], [-6.291, 0.0, 2.872], [-3.145, 0.0, 2.872], [-4.718, 2.724, 2.872], [0.0, 0.0, 2.872], [-1.573, 2.724, 2.872], [-3.145, 5.448, 2.872], [-4.728, -2.72, 4.79], [-6.294, 0.009, 4.794], [-3.16, -0.0, 4.793], [-4.733, 2.742, 4.767], [0.004, 0.008, 4.763], [-1.575, 2.743, 4.766], [-3.148, 5.442, 4.765], [-6.305, -3.629, 5.417], [-1.582, 4.547, 5.43], [-4.733, -0.913, 5.42], [-6.288, 1.834, 5.43], [-1.557, -0.915, 5.39], [-3.157, 1.844, 5.393], [-4.72, 4.547, 5.438], [-4.697, 2.72, 8.009], [-6.346, 0.046, 7.943], [-1.576, 4.557, 7.416], [-1.543, -0.913, 7.333], [-6.314, -3.649, 7.389], [-4.723, 4.529, 7.416], [-3.146, 1.852, 7.345], [-4.73, -0.915, 7.537], [-6.279, 1.828, 7.41], [-1.581, 2.73, 7.969], [-3.061, 0.054, 7.817], [0.001, -0.006, 7.972], [-3.163, 5.472, 7.954], [-4.745, -2.829, 7.988], [-3.153, 1.756, 10.601], [-4.602, -0.9, 9.786], [-1.659, 2.772, 9.836], [-6.283, 1.854, 10.611], [0.019, -0.062, 9.853], [-3.102, 5.545, 9.825], [-3.032, 0.052, 9.687], [-4.761, -2.737, 9.919], [-4.711, 2.656, 9.907], [-1.64, 4.548, 10.472], [-1.579, -0.873, 10.61], [-6.247, -0.003, 10.03], [-6.465, -3.72, 11.085], [-4.657, 4.596, 11.028], [-5.82, -0.558, 12.611], [-1.682, 4.57, 12.458], [-2.475, 0.349, 12.748], [-2.424, 6.389, 13.69], [-5.901, 2.352, 13.608], [-2.829, 3.034, 13.649], [-5.309, 5.269, 13.958], [-4.247, 0.018, 15.263], [-6.368, -3.871, 15.11], [-1.182, 4.327, 17.034], [-1.842, -1.223, 17.283], [-4.734, -2.146, 17.305], [-4.669, 3.684, 16.495], [-2.463, 1.709, 16.912], [-6.887, 1.624, 16.072], [-6.056, -4.47, 18.519], [-4.881, 0.64, 18.521], [-1.612, 6.102, 20.692], [-3.444, -2.694, 20.084], [-2.711, 2.839, 19.921], [-6.191, -1.662, 19.899], [-5.625, 2.66, 20.683], [-2.085, -0.051, 20.108], [-4.354, 0.112, 21.922], [-6.425, -3.909, 21.94], [-0.854, 4.442, 24.034], [-1.612, -1.069, 24.409], [-4.441, -2.209, 23.758], [-4.405, 3.616, 23.222], [-2.285, 1.885, 24.113], [-6.648, 1.802, 23.113]]}, "structure_relaxed_in_r2scan": {"lattice_angstrom": [[-1.573, 8.172, 0.0], [-6.291, -5.448, 0.0], [-1.534, -5.704, 38.749]], "species": ["Ga", "Ga", "N", "N", "Er", "Er", "Er", "Er", "N", "N", "N", "N", "N", "N", "N", "Ga", "Ga", "Ga", "Ga", "Ga", "Ga", "Ga", "N", "N", "N", "N", "N", "N", "N", "Al", "Al", "Al", "Al", "Al", "Al", "Al", "N", "N", "N", "N", "N", "N", "N", "Ga", "Ga", "Ga", "Ga", "Ga", "Ga", "Ga", "N", "N", "N", "N", "N", "N", "N", "Al", "Al", "Al", "Al", "Al", "Al", "Al", "N", "N", "N", "N", "N", "N", "N", "Ga", "Ga", "Ga", "Ga", "Ga", "Ga", "Ga", "N", "N", "N", "N", "N", "N", "N", "Al", "Al", "Al", "Al", "Al", "Al", "Al", "N", "N", "N", "N", "N", "N", "N", "Ga", "Ga", "Ga", "Ga", "Ga", "Ga", "Ga", "Al", "Al", "N", "N", "N", "N", "N", "N", "N", "Al", "Al", "Al", "Al", "Al", "Ga", "Ga", "N", "Ga", "N", "N", "N", "N", "N", "Ga", "Ga", "N", "Er", "Er", "Er", "N", "Ga", "Er", "Ga", "Er", "Ga", "Er", "Er", "Er", "Er", "Ga", "Er", "Ga", "Ga", "Er", "Er", "Er", "Er", "Er", "Ga", "Ga", "Ga", "Er", "Er", "Er", "Er", "Ga", "Er", "Ga", "Ga"], "cartesian_positions_angstrom": [[-3.211, 5.938, -14.441], [-4.567, 1.134, -14.221], [-4.975, -2.562, -13.872], [-1.12, 4.142, -12.922], [-6.374, -3.265, -12.375], [-7.399, 0.776, -12.248], [-3.661, -1.307, -12.518], [-3.137, 3.575, -12.276], [-3.093, 5.413, -10.695], [-4.791, -2.683, -10.648], [-7.826, 2.744, -10.633], [-1.589, 2.651, -10.521], [-4.631, 2.778, -10.548], [-3.181, -0.097, -10.556], [-6.32, 0.078, -10.411], [-1.549, -0.91, -9.938], [-4.749, 4.585, -9.909], [-3.161, 1.711, -9.869], [-1.552, 4.488, -9.821], [-6.207, 1.921, -9.839], [-6.303, -3.692, -9.73], [-4.785, -0.887, -9.815], [-1.557, -0.913, -7.936], [-4.724, 4.568, -7.928], [-1.584, 4.526, -7.876], [-3.146, 1.794, -7.888], [-6.287, -3.636, -7.837], [-6.281, 1.846, -7.875], [-4.73, -0.917, -7.868], [-3.139, -0.015, -7.325], [-4.704, 2.738, -7.328], [-3.149, 5.456, -7.331], [-6.297, 0.014, -7.323], [-1.594, 2.716, -7.297], [-1.572, 8.152, -7.297], [-4.708, -2.717, -7.289], [-4.716, -2.727, -5.409], [-6.293, 0.005, -5.427], [-3.142, -0.006, -5.429], [-4.712, 2.732, -5.43], [-0.005, -0.005, -5.414], [-1.574, 2.723, -5.413], [-3.148, 5.45, -5.434], [-6.293, -3.635, -4.753], [-1.574, 4.544, -4.76], [-4.72, -0.905, -4.759], [-6.286, 1.82, -4.76], [-1.576, -0.912, -4.753], [-3.148, 1.812, -4.759], [-4.713, 4.54, -4.753], [-6.291, -3.632, -2.798], [-1.573, 4.54, -2.798], [-4.718, -0.908, -2.798], [-6.291, 1.816, -2.798], [-1.573, -0.908, -2.798], [-3.145, 1.816, -2.798], [-4.718, 4.54, -2.798], [-4.718, -2.724, -2.226], [-6.291, 0.0, -2.226], [-3.145, 0.0, -2.226], [-4.718, 2.724, -2.226], [0.0, 0.0, -2.226], [-1.573, 2.724, -2.226], [-3.145, 5.448, -2.226], [-4.718, -2.724, -0.334], [-6.291, 0.0, -0.334], [-3.145, 0.0, -0.334], [-4.718, 2.724, -0.334], [0.0, 0.0, -0.334], [-1.573, 2.724, -0.334], [-3.145, 5.448, -0.334], [-6.291, -3.632, 0.334], [-1.573, 4.54, 0.334], [-4.718, -0.908, 0.334], [-6.291, 1.816, 0.334], [-1.573, -0.908, 0.334], [-3.145, 1.816, 0.334], [-4.718, 4.54, 0.334], [-6.291, -3.632, 2.3], [-1.573, 4.54, 2.3], [-4.718, -0.908, 2.3], [-6.291, 1.816, 2.3], [-1.573, -0.908, 2.3], [-3.145, 1.816, 2.3], [-4.718, 4.54, 2.3], [-4.718, -2.724, 2.872], [-6.291, 0.0, 2.872], [-3.145, 0.0, 2.872], [-4.718, 2.724, 2.872], [0.0, 0.0, 2.872], [-1.573, 2.724, 2.872], [-3.145, 5.448, 2.872], [-4.723, -2.728, 4.762], [-6.292, 0.004, 4.762], [-3.155, -0.001, 4.764], [-4.729, 2.729, 4.76], [0.009, 0.004, 4.757], [-1.565, 2.726, 4.762], [-3.151, 5.437, 4.764], [-6.289, -3.635, 5.449], [-1.569, 4.541, 5.435], [-4.733, -0.92, 5.432], [-6.29, 1.815, 5.445], [-1.563, -0.909, 5.401], [-3.151, 1.831, 5.41], [-4.731, 4.539, 5.448], [-4.719, 2.721, 8.005], [-6.293, 0.004, 7.996], [-1.568, 4.547, 7.399], [-1.559, -0.905, 7.338], [-6.293, -3.642, 7.413], [-4.738, 4.538, 7.414], [-3.156, 1.837, 7.354], [-4.741, -0.922, 7.398], [-6.286, 1.81, 7.413], [-1.583, 2.72, 7.963], [-3.139, 0.007, 7.846], [-0.002, -0.012, 7.985], [-3.156, 5.464, 7.936], [-4.736, -2.735, 8.048], [-3.159, 1.75, 10.54], [-4.599, -0.852, 10.484], [-1.647, 2.755, 9.831], [-6.298, 1.809, 10.639], [0.009, -0.061, 9.876], [-3.101, 5.512, 9.788], [-3.109, 0.013, 9.676], [-4.756, -2.701, 9.961], [-4.737, 2.659, 9.905], [-1.621, 4.554, 10.471], [-1.612, -0.896, 10.54], [-6.275, -0.004, 9.963], [-6.43, -3.699, 11.019], [-4.635, 4.577, 10.973], [-6.124, -0.789, 13.023], [-1.919, 4.557, 12.446], [-2.937, 0.127, 12.558], [-2.738, 6.268, 13.634], [-6.004, 2.262, 13.57], [-2.915, 2.896, 13.551], [-5.433, 4.959, 13.948], [-4.273, -0.194, 15.217], [-6.487, -4.161, 14.999], [-1.337, 3.976, 16.799], [-2.032, -1.657, 17.176], [-4.89, -2.485, 17.088], [-4.786, 3.312, 16.443], [-2.539, 1.332, 16.831], [-6.976, 1.289, 15.94], [-6.166, -4.829, 18.28], [-5.044, 0.277, 18.293], [-1.727, 5.758, 20.256], [-3.517, -3.049, 19.956], [-2.808, 2.516, 19.739], [-6.264, -2.057, 19.636], [-5.748, 2.291, 20.334], [-2.207, -0.382, 19.843], [-4.529, -0.229, 21.506], [-6.502, -4.342, 21.529], [-1.045, 3.976, 23.44], [-1.796, -1.554, 23.823], [-4.588, -2.662, 23.317], [-4.556, 3.191, 22.925], [-2.431, 1.419, 23.52], [-6.79, 1.352, 22.744]]}}], "notes_on_the_results": {"notes": ["in its cell the two crystals have mixed, so the interface isn't abrupt: the barrier there is that of the mixed layer found, and not of the contact's own crystal and face, and the interface energy includes the heat of that reaction, as far as this thin cell and short search let it go", "the search could add or remove atoms at the chemical potentials given, as if from a reservoir, and the interface energy includes what that gained; had the two crystals been their only source, with pure elements left over or the alloy's proportions shifted, the same cells would give 0.00 J/m², or less if those elements reacted in turn", "the learned potential has this contact's own cell up to 4% from r²SCAN's, so its choice of cells, and the strain energy that the interface energy rests on, are less sure", "the bulk lattices, and any relaxation that isn't's, with its printed forces, are from older builds, which hold a lanthanide's 4f shell in the core by other PAW files: pslibrary's, with an added f projector"]}, "run_times": ["structure search with the learned potential PET-MAD (165 atoms): 906 s on 16 vCPUs (AMD EPYC).", "r²SCAN relaxation in our DFT code (165 atoms): 417 s on 16 vCPUs (AMD EPYC).", "r²SCAN single point of a contact's cell in our DFT code (165 atoms): 167 s on 16 vCPUs (Intel Xeon).", "r²SCAN single point of the bulk semiconductor in our DFT code (4 atoms): 4 s on 16 vCPUs (AMD EPYC).", "r²SCAN single points of the bulk references in our DFT code, 2 runs (4 to 16 atoms): 5 to 49 s each on 8 vCPUs (AMD EPYC).", "r²SCAN single points of the bulk references in our DFT code, 4 runs (1 to 4 atoms): 4 to 7 s each on 16 vCPUs (AMD EPYC, Intel Xeon)."]}